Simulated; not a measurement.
{"formula": "Nb9O21(PO4)", "space_group": "C2", "property": "elastic stiffness", "method": {"name": "r²SCAN, from the stresses under strains of about 1% with the atoms relaxed, at 0 K", "program": "dft", "known_error": "In our tests of r²SCAN on semiconductors and insulators without moments, the bulk modulus was typically 6% from the measured one (167 crystals), and the shear modulus 4%, mostly too high (57)."}, "notes": ["The constants are the independent ones, in Voigt's notation, with x along a and y in the plane of a and b.", "The first three moduli are a polycrystal's, as Hill's means of Reuss's and Voigt's bounds, and they give the sound speeds and the Debye temperature. The hydrostatic bulk modulus is a single crystal's, in the limit of zero pressure. The minimum conductivity is Cahill's estimate of what vibrations alone would carry in the same solid fully disordered, at high temperature, and isn't the crystal's.", "An elastically stable crystal can still have unstable vibrations.", "The remaining notes are on the crystal's structure and ground state.", "The gap in r²SCAN is typically 20 to 30% too narrow, by our tests."], "values": {"bulk_modulus_GPa": 169, "shear_modulus_GPa": 76.7, "young_modulus_GPa": 200, "poisson_ratio": 0.3, "elastically_stable": true, "elastic_constants_GPa": {"C11": 319, "C12": 117, "C13": 55.1, "C22": 315, "C23": 116, "C33": 317, "C44": 53.1, "C55": 100, "C66": 53.2, "C15": -61.8, "C25": -0.2, "C35": 61.0, "C46": 0.0}, "density_g_per_cm3": 4.48, "hydrostatic_bulk_modulus_GPa": 168, "bulk_modulus_bounds_GPa": [168, 170], "shear_modulus_bounds_GPa": [67.9, 85.4], "universal_anisotropy_index": 1.3, "bulk_over_shear_modulus": 2.2, "young_moduli_along_x_y_z_GPa": [227, 242, 226], "linear_compressibilities_along_x_y_z_per_TPa": [2.19, 1.55, 2.21], "longitudinal_sound_speed_km_per_s": 7.78, "transverse_sound_speed_km_per_s": 4.14, "mean_sound_speed_km_per_s": 4.62, "debye_temperature_K": 579, "minimum_lattice_thermal_conductivity_W_per_m_K": 1.6}, "structure": {"cell": {"a": 22.137, "b": 3.833, "c": 15.653, "beta": 135}, "sites": [["Nb", "2a", 0, 0, 0], ["Nb", "4c", 0.1091, 0.9504, 0.891], ["Nb", "4c", 0.1134, 0.9526, 0.4427], ["Nb", "4c", 0.1707, 0.4612, 0.7841], ["Nb", "4c", 0.2182, 0.9632, 0.3273], ["P", "2b", 0, 0.207, 0.5], ["O", "2a", 0, 0.4699, 0], ["O", "4c", 0.0108, 0.9468, 0.2911], ["O", "4c", 0.0505, 0.4257, 0.6156], ["O", "4c", 0.0529, 0.9592, 0.9369], ["O", "4c", 0.065, 0.9882, 0.5145], ["O", "4c", 0.1126, 0.4483, 0.8609], ["O", "4c", 0.116, 0.9632, 0.1689], ["O", "4c", 0.1447, 0.4664, 0.4894], ["O", "4c", 0.1554, 0.9476, 0.8001], ["O", "4c", 0.1755, 0.9743, 0.3957], ["O", "4c", 0.2196, 0.4667, 0.7304], ["O", "4c", 0.2201, 0.9391, 0.0447], ["O", "4c", 0.2482, 0.9657, 0.6356]], "relaxed_in": "r²SCAN", "starting_structure": "a calculated one from the Materials Project"}, "ground_state": {"method": "r²SCAN", "program": "dft", "energy_above_hull_meV_per_atom": 0, "magnetic_order": "none"}, "run_times": {"this_property": ["r²SCAN relaxation in a fixed cell for the elastic constants, 9 runs (35 atoms, 40 k-points): from 29 s (4 steps) to 2.5 min (7 steps) on 16 vCPUs, summing to 15 min."]}}